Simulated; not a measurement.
{"formula": "HfRhSi2", "space_group": "Cmcm", "property": "optical response and colour of a metal", "method": {"name": "r²SCAN", "program": "dft", "known_error": "In our tests on 21 metals, its reflectance near 633 nm missed the measured one by 4 percentage points in the median, but by 19 to 28 in copper, TiN and AuAl₂, and in an earlier test by 38 in VN."}, "notes": ["The spectrum is that of independent particles, without local fields or spin–orbit coupling. The free electrons' damping isn't calculated, but taken as 0.1 eV. The transitions between bands are smeared by 0.1 eV, and their lifetimes, which would smooth peaks and dips, are left out.", "A reflectance is a flat surface's at normal incidence, and the colour is that of its mirror reflection in daylight. They and ε are means over polarisations. The film is free-standing and has that mean ε, and the sunlight is AM1.5G. The sphere is far smaller than the wavelength, and a value for a range is a mean over photon energy.", "The lowest plasmon is taken as the first energy at which ε₁ rises through zero with an ε₂ under 2, or under 5 if that zero is sharp. The strongest peak of energy loss can lie far higher. Over 8 eV ε₁ often grazes zero, so the plasmon can be many eV wide, and another zero could have counted. Its energy hasn't been tested against measurement."], "values": {"unscreened_plasma_energy_of_free_electrons_eV": 4.2, "least_unscreened_plasma_energy_over_polarisations_eV": 2.88, "polarisation_of_plasmon_and_onset": "along a", "lowest_plasmon_eV": 20.08, "interband_onset_eV": null, "reflectance_percent": {"450 nm": 48, "550 nm": 51, "633 nm": 52, "650 nm": 53}, "permittivity_at_633_nm": {"ε1": 0.99, "ε2": 17}, "interband_ε2": {"0.5 eV": 61, "0.75 eV": 38, "1 eV": 24, "1.25 eV": 25, "1.5 eV": 22, "2 eV": 16, "3 eV": 13, "5 eV": 10}, "colour_CIELAB": {"L*": 76, "a*": -1, "b*": 3, "C*": 3}, "sunlight_absorbed_by_an_opaque_piece_percent": 44, "daylight_through_a_10_nm_film_percent": 27, "width_of_hyperbolic_range_eV": 0.0, "absorption_of_a_small_sphere_in_water_um2_per_um3": {"400 to 700 nm": 16, "700 to 1350 nm": 5.6}, "mean_interband_ε2_from_800_to_2500_nm": 32}, "structure": {"cell": {"a": 3.598, "b": 17.993, "c": 3.871}, "sites": [["Hf", "4c", 0, 0.0836, 0.25], ["Rh", "4c", 0, 0.3338, 0.25], ["Si", "4c", 0, 0.4627, 0.25], ["Si", "4c", 0, 0.7457, 0.25]], "relaxed_in": "r²SCAN", "starting_structure": "a calculated one from the Alexandria database"}, "ground_state": {"method": "r²SCAN", "program": "dft", "energy_above_hull_meV_per_atom": 101, "magnetic_order": "none"}, "notes_on_the_results": {"notes": ["The free electrons' plasma energy is 4.20 eV (5.1 along a, 2.9 along b and 4.3 along c). The plasmon is given for light polarised along a, where the crystal conducts best. That polarisation's ε₁ first rises through zero at 2.48 eV, but with an ε₂ of 13 that is too damped to count as a plasmon. The lowest zero that is sharp, or has little loss, is the plasmon at 20.08 eV.", "For light polarised along a, the ε₂ of the transitions between bands is already over 1 at 0.3 eV, the lowest energy that is looked at, so no onset is given. A clear window, in which it stays under 1 just above the plasmon, is looked for only where the plasmon lies under 5 eV.", "At 633 nm, by axis, ε is −4.0 + 16i along a, 9.1 + 17i along b and −2.2 + 16i along c. Depending on the polarisation, it reflects 56% along a, 46% along b and 53% along c, a contrast of 9 points by the unrounded values.", "The absorption of a small sphere of it in water has no strong, clear peak between 0.5 and 5 eV, but rises to 42 μm² per μm³ by 5 eV. The sphere's plasmon needs ε₁ near −3.5 and a small ε₂.", "From 1.07 eV to 2.97 eV, ε₁ is negative for one polarisation and positive for another, and that is the widest of several such stretches. But to count as hyperbolic it has to be larger in size than ε₂ in both, and no such range is 0.05 eV wide. Within that stretch it comes nearest at 1.80 eV, where ε is −4.8 + 19i along a, 9.1 + 18i along b and −7.3 + 21i along c."]}, "run_times": {"this_property": ["r²SCAN single point with independent-particle optics (8 atoms, 480 k-points, 240-point k-mesh for the optics, 111 bands, k·p interpolation between the k-points): 1.9 min on 4 vCPUs (Intel Xeon)."]}}